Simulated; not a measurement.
{"series": "Ions by the loss of NCO from Si(NCO)X2, in the gas", "what_changes": "the ligand X", "about": "These values are gathered from the members' own records, and the series may have further members that aren't given here. A pair of members is compared in the methods that have both. The methods disagree on it if two put it in opposite orders, each by more than any stated margin, and it's otherwise too close to tell if one is within that margin. Signs are counted likewise. A percentage is null where the mean size is within the margin. Agreement between methods doesn't show that they're right.", "quantities": [{"quantity": "the threshold at 0 K of dissociative attachment, with the electron on what is lost, in eV", "methods_and_checks": ["A threshold is the least energy that an electron has to bring for the parts at rest, with no barrier or resonance calculated, and a negative one means that the step gives out energy. Single points in PySCF, in a triple-zeta basis with diffuse functions (quadruple zeta for CCSD(T)), on ωB97X-D3(BJ) structures, with a shared spin–orbit shift and, unless the value is vertical, zero-point energy. A member may never have been made. Each ion has the lowest form that any start reached. Other isomers weren't searched for, and may lie lower. Thresholds of attachment aren't checked against measurements."], "members": [{"member": "e⁻ + SiH2(NCO) → SiH2 + NCO⁻ (X = H)", "ωB97M-V": 0.39, "PBE0-D3(BJ)": 0.77, "r²SCAN-D4": 0.9, "B2GP-PLYP-D3(BJ)": 0.59, "CCSD(T)": 0.38}, {"member": "e⁻ + SiMe2(NCO) → SiMe2 + NCO⁻ (X = Me)", "ωB97M-V": 0.46, "PBE0-D3(BJ)": 0.84, "r²SCAN-D4": 0.95, "B2GP-PLYP-D3(BJ)": 0.66, "CCSD(T)": 0.47}, {"member": "e⁻ + SiF2(NCO) → SiF2 + NCO⁻ (X = F)", "ωB97M-V": -0.72, "PBE0-D3(BJ)": -0.28, "r²SCAN-D4": -0.12, "B2GP-PLYP-D3(BJ)": -0.47, "CCSD(T)": -0.62}, {"member": "e⁻ + SiCl2(NCO) → SiCl2 + NCO⁻ (X = Cl)", "ωB97M-V": -0.5, "PBE0-D3(BJ)": -0.11, "r²SCAN-D4": 0.01, "B2GP-PLYP-D3(BJ)": -0.28, "CCSD(T)": -0.45}], "agreement": {"margin": 0.05, "all methods": {"on_each_member's_sign": {"agree": 3, "disagree": 0, "too_close_to_tell": 1}, "on_each_pair's_order": {"agree": 5, "disagree": 0, "too_close_to_tell": 1}}, "PBE0-D3(BJ) against ωB97M-V": {"on_each_member's_sign": {"agree": 4, "disagree": 0}, "on_each_pair's_order": {"agree": 6, "disagree": 0}, "mean_difference": 0.397, "mean_absolute_difference_as_percent_of_the_mean_size": 76.8, "mean_absolute_difference_in_changes_between_members_as_percent_of_their_mean_size": 4.3}, "r²SCAN-D4 against ωB97M-V": {"on_each_member's_sign": {"agree": 3, "disagree": 0, "too_close_to_tell": 1}, "on_each_pair's_order": {"agree": 5, "disagree": 0, "too_close_to_tell": 1}, "mean_difference": 0.527, "mean_absolute_difference_as_percent_of_the_mean_size": 101.9, "mean_absolute_difference_in_changes_between_members_as_percent_of_their_mean_size": 7.4}, "B2GP-PLYP-D3(BJ) against ωB97M-V": {"on_each_member's_sign": {"agree": 4, "disagree": 0}, "on_each_pair's_order": {"agree": 6, "disagree": 0}, "mean_difference": 0.217, "mean_absolute_difference_as_percent_of_the_mean_size": 42.0, "mean_absolute_difference_in_changes_between_members_as_percent_of_their_mean_size": 3.8}, "CCSD(T) against ωB97M-V": {"on_each_member's_sign": {"agree": 4, "disagree": 0}, "on_each_pair's_order": {"agree": 6, "disagree": 0}, "mean_difference": 0.0375, "mean_absolute_difference_as_percent_of_the_mean_size": 8.2, "mean_absolute_difference_in_changes_between_members_as_percent_of_their_mean_size": 8.4}}}, {"quantity": "the threshold at 0 K of dissociative ionisation, in eV", "methods_and_checks": ["A threshold is the least energy that an electron has to bring for the parts at rest, with no barrier or resonance calculated, and a negative one means that the step gives out energy. Single points in PySCF, in a triple-zeta basis with diffuse functions (quadruple zeta for CCSD(T)), on ωB97X-D3(BJ) structures, with a shared spin–orbit shift and, unless the value is vertical, zero-point energy. A member may never have been made. Each ion has the lowest form that any start reached. Other isomers weren't searched for, and may lie lower. The check that follows covers only the members that are marked as within it. On 16 measured thresholds of dissociative ionisation (of halomethanes, three hydrides and three carbonyls), ωB97M-V is off by a mean of 0.25 eV (2.1%), which passes the limit of 3% that was set beforehand, as do its trends."], "members": [{"member": "e⁻ + SiH2(NCO) → SiH2⁺ + NCO + 2 e⁻ (X = H)", "ωB97M-V": 12.92, "PBE0-D3(BJ)": 13.12, "r²SCAN-D4": 13.12, "B2GP-PLYP-D3(BJ)": 13.08, "CCSD(T)": 13.07}, {"member": "e⁻ + SiMe2(NCO) → SiMe2⁺ + NCO + 2 e⁻ (X = Me)", "ωB97M-V": 11.69, "PBE0-D3(BJ)": 11.82, "r²SCAN-D4": 11.78, "B2GP-PLYP-D3(BJ)": 11.9, "CCSD(T)": 11.9}, {"member": "e⁻ + SiF2(NCO) → SiF2⁺ + NCO + 2 e⁻ (X = F)", "ωB97M-V": 13.56, "PBE0-D3(BJ)": 13.75, "r²SCAN-D4": 13.68, "B2GP-PLYP-D3(BJ)": 13.76, "CCSD(T)": 13.73}, {"member": "e⁻ + SiCl2(NCO) → SiCl2⁺ + NCO + 2 e⁻ (X = Cl)", "ωB97M-V": 12.61, "PBE0-D3(BJ)": 12.76, "r²SCAN-D4": 12.69, "B2GP-PLYP-D3(BJ)": 12.81, "CCSD(T)": 12.76}], "agreement": {"margin": 0.05, "all methods": {"on_each_member's_sign": {"agree": 4, "disagree": 0}, "on_each_pair's_order": {"agree": 6, "disagree": 0}}, "PBE0-D3(BJ) against ωB97M-V": {"on_each_member's_sign": {"agree": 4, "disagree": 0}, "on_each_pair's_order": {"agree": 6, "disagree": 0}, "mean_difference": 0.167, "mean_absolute_difference_as_percent_of_the_mean_size": 1.3, "mean_absolute_difference_in_changes_between_members_as_percent_of_their_mean_size": 4.2}, "r²SCAN-D4 against ωB97M-V": {"on_each_member's_sign": {"agree": 4, "disagree": 0}, "on_each_pair's_order": {"agree": 6, "disagree": 0}, "mean_difference": 0.122, "mean_absolute_difference_as_percent_of_the_mean_size": 1.0, "mean_absolute_difference_in_changes_between_members_as_percent_of_their_mean_size": 6.6}, "B2GP-PLYP-D3(BJ) against ωB97M-V": {"on_each_member's_sign": {"agree": 4, "disagree": 0}, "on_each_pair's_order": {"agree": 6, "disagree": 0}, "mean_difference": 0.193, "mean_absolute_difference_as_percent_of_the_mean_size": 1.5, "mean_absolute_difference_in_changes_between_members_as_percent_of_their_mean_size": 2.5}, "CCSD(T) against ωB97M-V": {"on_each_member's_sign": {"agree": 4, "disagree": 0}, "on_each_pair's_order": {"agree": 6, "disagree": 0}, "mean_difference": 0.17, "mean_absolute_difference_as_percent_of_the_mean_size": 1.3, "mean_absolute_difference_in_changes_between_members_as_percent_of_their_mean_size": 3.4}}}, {"quantity": "the threshold at 0 K of dissociative attachment, with the electron on what remains, in eV", "methods_and_checks": ["A threshold is the least energy that an electron has to bring for the parts at rest, with no barrier or resonance calculated, and a negative one means that the step gives out energy. Single points in PySCF, in a triple-zeta basis with diffuse functions (quadruple zeta for CCSD(T)), on ωB97X-D3(BJ) structures, with a shared spin–orbit shift and, unless the value is vertical, zero-point energy. A member may never have been made. Each ion has the lowest form that any start reached. Other isomers weren't searched for, and may lie lower. Thresholds of attachment aren't checked against measurements."], "members": [{"member": "e⁻ + SiH2(NCO) → SiH2⁻ + NCO (X = H)", "ωB97M-V": 2.89, "PBE0-D3(BJ)": 2.94, "r²SCAN-D4": 2.88, "B2GP-PLYP-D3(BJ)": 3.15, "CCSD(T)": 2.9}, {"member": "e⁻ + SiMe2(NCO) → SiMe2⁻ + NCO (X = Me)", "ωB97M-V": 3.62, "PBE0-D3(BJ)": 3.7, "r²SCAN-D4": 3.64, "B2GP-PLYP-D3(BJ)": 3.85, "CCSD(T)": 3.6}, {"member": "e⁻ + SiF2(NCO) → SiF2⁻ + NCO (X = F)", "ωB97M-V": 2.56, "PBE0-D3(BJ)": 2.68, "r²SCAN-D4": 2.74, "B2GP-PLYP-D3(BJ)": 2.86, "CCSD(T)": 2.71}, {"member": "e⁻ + SiCl2(NCO) → SiCl2⁻ + NCO (X = Cl)", "ωB97M-V": 1.91, "PBE0-D3(BJ)": 2.0, "r²SCAN-D4": 2.02, "B2GP-PLYP-D3(BJ)": 2.14, "CCSD(T)": 1.97}], "agreement": {"margin": 0.05, "all methods": {"on_each_member's_sign": {"agree": 4, "disagree": 0}, "on_each_pair's_order": {"agree": 6, "disagree": 0}}, "PBE0-D3(BJ) against ωB97M-V": {"on_each_member's_sign": {"agree": 4, "disagree": 0}, "on_each_pair's_order": {"agree": 6, "disagree": 0}, "mean_difference": 0.085, "mean_absolute_difference_as_percent_of_the_mean_size": 3.1, "mean_absolute_difference_in_changes_between_members_as_percent_of_their_mean_size": 4.0}, "r²SCAN-D4 against ωB97M-V": {"on_each_member's_sign": {"agree": 4, "disagree": 0}, "on_each_pair's_order": {"agree": 6, "disagree": 0}, "mean_difference": 0.075, "mean_absolute_difference_as_percent_of_the_mean_size": 2.9, "mean_absolute_difference_in_changes_between_members_as_percent_of_their_mean_size": 12.1}, "B2GP-PLYP-D3(BJ) against ωB97M-V": {"on_each_member's_sign": {"agree": 4, "disagree": 0}, "on_each_pair's_order": {"agree": 6, "disagree": 0}, "mean_difference": 0.255, "mean_absolute_difference_as_percent_of_the_mean_size": 9.3, "mean_absolute_difference_in_changes_between_members_as_percent_of_their_mean_size": 4.4}, "CCSD(T) against ωB97M-V": {"on_each_member's_sign": {"agree": 4, "disagree": 0}, "on_each_pair's_order": {"agree": 6, "disagree": 0}, "mean_difference": 0.05, "mean_absolute_difference_as_percent_of_the_mean_size": 2.2, "mean_absolute_difference_in_changes_between_members_as_percent_of_their_mean_size": 10.3}}}]}